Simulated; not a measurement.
{"material": "amorphous Si₇₉Al₁₂Zr₉ oxynitride with 66% N", "nominal_atomic_percent": {"Al": 4.88, "N": 39.16, "O": 20.17, "Si": 32.13, "Zr": 3.66}, "how_its_cells_were_made": "The learned potential PET-MAD-S 1.6 cooled 6 melts of about 100 atoms (starting temperature 3900 to 4300 K) at 86 to 94 K/ps, with its pressure corrected to DFT's, to 45% of their starting temperature, and then to 300 K in a few ps. VASP, in r²SCAN+rVV10 without spin, then relaxed each glass's atoms and volume at 0 K. Springs kept the hot anions from pairing. So fast a quench leaves more disorder than a real glass has, and the composition may really crystallise or unmix.", "cells": 6, "density": {"method": "The volume that VASP's r²SCAN+rVV10 gave after the learned potential's quench.", "known_error": "It was 4% from the measured density (root mean square) in 45 oxide glasses and dense films.", "g_per_cm3": 3.2}, "thermal_conductivity": {"method": "Calculated by the harmonic theory of Allen and Feldman, in r²SCAN+rVV10 without spin, by our plane-wave PAW DFT code. That relaxed each cell's atoms again at its volume, to 0.003 eV/Å, and found its force constants by perturbation theory, at 500 eV and Γ. They were interpolated to 4×4×4 wavevectors, with the long-ranged forces of the Born charges. A mode's diffusivity sums its couplings to the others by the heat flux, and we gave that sum's delta function a Gaussian's standard deviation of 1.6 to 1.7 meV, which is four spacings of the lower half of the modes. The modes have Bose–Einstein statistics, and the structure is frozen at every temperature. Anharmonicity, the long free paths of sound waves, any electrons' heat and a film's interfaces are left out.", "known_error": "It usually reads low, and it failed its check on films. For about 55 bulk oxide glasses at room temperature, it gave a median 0.8 of the measured value, and 0.65 to 1.1 for eight in ten. About a quarter of those were measured as diffusivities, which we multiplied by our own heat capacities. For 19 oxide and nitride films the median was 0.8 too, but that range was 0.5 to 1.6, and it predicted the changes between one laboratory's films no better than assuming none. In–Zn and In–Ga–Zn oxides read 0.45 to 0.75, and no oxide of Hf or Zr could be checked. Other temperatures are nearly unchecked, and the cold values can be much lower still, as Si₃N₄'s was at 100 K.", "numerical_tests": "In tests on three to fourteen oxide cells each, other k-points, a higher cutoff or HSE06 moved the value at 300 K by under 2%. Twice the atoms moved Al₂O₃'s by 2%, and SiO₂'s by −1 ± 8%. VASP's force constants, with our own sum, agreed within 3% in two cells.", "cautions": ["Some of these results are doubtful; see the notes after them."], "at_300_k_w_per_m_k": 1.16, "its_standard_error_over_the_cells": 0.03, "by_cell_at_300_k_w_per_m_k": {"1": 1.11, "2": 1.22, "3": 1.09, "4": 1.19, "5": 1.27, "6": 1.08}, "thermal_diffusivity_at_300_k_mm2_per_s": 0.557, "by_temperature_w_per_m_k": {"100 K": 0.443, "150 K": 0.7, "200 K": 0.897, "250 K": 1.05, "300 K": 1.16, "400 K": 1.31, "500 K": 1.4, "600 K": 1.46}, "notes_on_the_results": {"cautions": ["In cells 1, 2, 3, 4 and 5, halving or doubling the Gaussian changes the value at 100 K by 10 to 15%."]}}, "minimum_thermal_conductivity": {"method": "Cahill and Pohl's formula, for comparison, with the speeds of sound from Voigt's averages of VASP's r²SCAN+rVV10 elastic constants. For those a learned potential proposed how the ions follow a strain.", "known_error": "For about 75 oxides and nitrides, the value at 300 K was a median 1.0 times the measured one, and 0.7 to 1.6 for eight in ten. Such cells' Young's moduli average about a fifth under the measured ones, so the speeds are probably a tenth low.", "longitudinal_and_transverse_speeds_km_per_s": [8.52, 4.87], "at_300_k_w_per_m_k": 1.4, "at_high_temperature_w_per_m_k": 2.0}, "thermodynamics": {"method": "Our harmonic sums over the same r²SCAN+rVV10 modes of our DFT code, at constant volume.", "known_error": "They weren't checked against measurements. They leave out anharmonicity, expansion, the glass transition and the configurational entropy.", "heat_capacity_j_per_g_k": {"100 K": 0.18, "150 K": 0.321, "200 K": 0.449, "250 K": 0.558, "300 K": 0.65, "400 K": 0.787, "500 K": 0.876, "600 K": 0.936}, "vibrational_entropy_at_300_k_j_per_k_and_mole_of_atoms": 11.7, "zero_point_energy_mev_per_atom": 104.0}, "vibrations": {"method": "Our sums over the same harmonic r²SCAN+rVV10 modes and Allen–Feldman diffusivities of our DFT code, with the cells pooled. A participation ratio is 1 where all atoms share a mode's energy equally.", "known_error": "They weren't checked against measurements. In four cells of various glasses, VASP's wavenumbers agreed within about 5 cm⁻¹ (root mean square). So small a cell describes the lowest band poorly, and overstates a localised mode's participation ratio.", "columns": ["per cent of the modes", "their mean diffusivity in mm²/s", "per cent of the conductivity at 300 K", "their mean participation ratio at Γ", "per cent of the infrared intensity at Γ, by the Born charges of every cell"], "by_wavenumber_per_cm": {"0 to 100": [1.9, 1.543, 8.8, 0.15, 0.1], "100 to 200": [9.5, 0.752, 21.0, 0.34, 1.2], "200 to 300": [12.5, 0.642, 21.9, 0.45, 2.2], "300 to 400": [13.4, 0.591, 19.4, 0.48, 4.0], "400 to 500": [11.8, 0.498, 12.6, 0.47, 7.7], "500 to 600": [8.9, 0.411, 6.5, 0.41, 7.5], "600 to 700": [8.2, 0.339, 4.1, 0.35, 7.5], "700 to 800": [7.9, 0.222, 2.0, 0.27, 14.6], "800 to 900": [8.0, 0.212, 1.5, 0.22, 22.1], "900 to 1000": [7.5, 0.226, 1.2, 0.2, 15.5], "1000 to 1100": [6.5, 0.246, 0.8, 0.17, 12.0], "1100 to 1200": [3.1, 0.207, 0.3, 0.1, 4.2], "1200 to 1300": [0.8, 0.074, 0.0, 0.03, 1.3]}}, "dielectric_response": {"method": "Perturbation theory in r²SCAN+rVV10 by our DFT code, on a shifted 2×2×2 mesh, with the ions' part from the harmonic modes at Γ. One soft mode can dominate that part in a cell, so these are medians over every cell.", "known_error": "These weren't themselves checked against measurements. In 356 oxide cells both constants were a median 2% above those of a method in VASP, whose static constant erred by about 25% against measured oxides. That one was 1.6 to 1.8 times too high for five of nine films with much La or Zr, and only 0.4 to 0.6 of the four highest measured constants, those of Nb₂O₅, SrTa₂O₆, LaLuO₃ and a bismuth borate.", "electronic_dielectric_constant": 3.81, "static_dielectric_constant": 8.91, "mean_born_charges_e": {"Al": 2.79, "N": -2.41, "O": -2.06, "Si": 3.29, "Zr": 4.39}}, "run_times": ["r²SCAN+rVV10 relaxation, perturbation theory with a field and Allen–Feldman sums in our DFT code, 6 runs (96 to 103 atoms): 332 to 470 s each on 16 vCPUs (AMD EPYC)."]}